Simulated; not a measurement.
{"formula": "Ba2Pd3In4Sn", "space_group": "P-4m2", "property": "plasma frequency and Fermi velocity", "method": {"name": "r²SCAN", "program": "The DFT code and BoltzTraP2 26.3.1", "known_error": "In our tests on 28 metals, its plasma frequencies missed the measured ones by 13% in the median and were mostly too high, most of all in the magnets Fe and FeSn, at 1.7 and 2.6 times the measured."}, "notes": ["BoltzTraP2 interpolated the bands from 544 irreducible k-points. The sums over the Fermi surface are at 300 K, without spin–orbit coupling. The plasma frequency is Drude's, unscreened. All electrons are taken to have one mean free path λ, which isn't calculated. Correlations that make electrons heavier are left out."], "values": {"plasma_frequency_eV": 3.63, "rms_fermi_velocity_1e5_m_per_s": 4.59, "resistivity_times_mean_free_path_1e-16_ohm_m2": 18.9, "lowest_plasma_frequency_eV": 1.81, "highest_plasma_frequency_eV": 4.26, "resistivity_times_mean_free_path_along_best_axis_1e-16_ohm_m2": 13.9, "resistivity_times_mean_free_path_along_worst_axis_1e-16_ohm_m2": 67.9}, "structure": {"cell": {"a": 4.754, "c": 11.419}, "sites": [["Ba", "2g", 0, 0.5, 0.2522], ["Pd", "1a", 0, 0, 0], ["Pd", "2g", 0, 0.5, 0.6205], ["In", "1c", 0.5, 0.5, 0.5], ["In", "1d", 0, 0, 0.5], ["In", "2g", 0, 0.5, 0.8577], ["Sn", "1b", 0.5, 0.5, 0]], "relaxed_in": "r²SCAN", "starting_structure": "a calculated one from the Alexandria database"}, "ground_state": {"method": "r²SCAN", "program": "dft", "energy_above_hull_meV_per_atom": 61, "magnetic_order": "none"}, "notes_on_the_results": {"notes": ["The plasma frequency is 4.26 eV in the ab plane and 1.81 along c, with a root mean square of 3.63. On their own k-mesh, these sums have 0.62 states per eV and atom at the Fermi level.", "The resistivity times λ is 13.9 × 10⁻¹⁶ Ω m² in the ab plane and 67.9 along c, with a harmonic mean of 18.9."]}, "run_times": {"this_property": ["r²SCAN single point with band energies (10 atoms, 192 k-points, bands at 40 k-points): 30 s on 4 vCPUs (AMD EPYC).", "r²SCAN single point with band energies, 6 runs (10 atoms, 192 k-points): from 17 s (bands at 92 k-points) to 47 s (bands at 320 k-points) on 16 vCPUs (AMD EPYC), summing to 3.1 min.", "BoltzTraP2, band interpolation and Boltzmann transport, 4 runs (10 atoms): from 3 s (8 bands, 40 irreducible k-points) to 5 s (8 bands, 544 irreducible k-points) on 4 vCPUs (Intel Xeon), summing to 16 s.", "Together these used 53 vCPU-minutes."]}}